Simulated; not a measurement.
{"formula": "HoIr", "space_group": "Pm-3m", "property": "relaxed structure and ground state", "method": {"name": "B3LYP", "program": "our DFT code", "in_general": "The crystal is relaxed with density functional theory in our DFT code, a plane-wave PAW code, using B3LYP, a hybrid functional that was fitted to molecules, with a fifth of exact exchange, with spin. DFT starts from a learned potential's guess (PET-MAD or PET-OMat) where that lies near the starting structure, and from the starting structure too where the guess goes far. A few collinear magnetic orders are tried wherever a moment survives, and the relaxation keeps the starting symmetry unless such an order lowers it. All this is at 0 K, for perfectly ordered crystals, without zero-point energy, spin–orbit coupling, a Hubbard U or long-range dispersion forces. Here r²SCAN relaxes each crystal first and searches its magnetic orders. B3LYP then relaxes it again on a coarser k-mesh, and its energy is corrected to the usual mesh by the change that r²SCAN shows between the two. In HSE06, where we tested it, that leaves an error of about 2 meV per atom in an insulator, and up to 20 in a metal. Where both functionals give a crystal no moments and a gap of over 0.15 eV, and r²SCAN shows that the coarser mesh displaces its structure, that is corrected in the same way.", "caveats": ["Holding 4f in the core can leave false steps in formation energy against La and Lu, which keep it in the valence. We haven't measured them in B3LYP. A frozen 4f shell overstates the lanthanides' contraction. In our r²SCAN tests against measured cells, insulators' volumes were typically 2% too large with Pr or Nd and 1 to 2% too small with Dy to Tm, against 0.5% too large with Y, La or Lu.", "Our PAW files hold the 4f electrons of Ho in the core, as those of a trivalent ion, so its 4f moments and levels are left out unless a method treats that shell by name."]}, "notes": ["Ho is calculated as trivalent, with its 4f electrons held in the core, so their moment and levels are left out. Its PAW file is pslibrary's, regenerated by Quantum ESPRESSO 7.5's atomic code with an added f projector that was set by agreement with VASP.", "Holding 4f in the core can leave false steps in formation energy against La and Lu, which keep it in the valence. We haven't measured them in B3LYP. A frozen 4f shell overstates the lanthanides' contraction. In our r²SCAN tests against measured cells, insulators' volumes were typically 2% too large with Pr or Nd and 1 to 2% too small with Dy to Tm, against 0.5% too large with Y, La or Lu.", "B3LYP began from r²SCAN's result, and ran on a coarser k-mesh. Its energy is corrected to the usual mesh by the change that r²SCAN shows between the two, which in a metal leaves it uncertain by 5 to 20 meV per atom."], "structure": {"cell": {"a": 3.433}, "sites": [["Ho", "1a", 0, 0, 0], ["Ir", "1b", 0.5, 0.5, 0.5]], "relaxed_in": "B3LYP", "starting_structure": "a measured one from the Crystallography Open Database", "before_relaxation": {"space_group": "Pm-3m", "cell": {"a": 3.383}, "sites": [["Ho", "1a", 0, 0, 0], ["Ir", "1b", 0.5, 0.5, 0.5]]}}, "values": {"volume_Å3_per_atom": 20.22, "density_g_per_cm3": 14.66, "formation_energy_eV_per_atom": -1.154, "band_gap_eV": 0.0, "magnetic_order_without_4f_moments": "antiferromagnetic", "net_spin_moment_without_4f_moments_μB_per_formula_unit": 0.0, "largest_atomic_spin_moment_without_4f_moments_μB": 0.28}, "measured": ["Measured at an unlisted temperature: a = 3.383 Å (Acta Crystallographica 18, 837, 1965; COD 2310186). The relaxed volume is 4.5% larger."], "notes_on_the_results": {"notes": ["Relaxed HoIr: space group Pm-3m, 2 atoms in the primitive cell, 20.22 Å³ per atom, 14.66 g/cm³", "Neighbours: Ho has 8 Ir at 2.97 Å and 6 Ho at 3.43 Å. Ir has 8 Ho at 2.97 Å and 6 Ir at 3.43 Å.", "Formation energy: −1.154 eV per atom, from hcp Ho (space group P6_3/mmc, with weak antiferromagnetic 5d moments in B3LYP) and fcc Ir (space group Fm-3m).", "Magnetism: antiferromagnetic, with no net moment. Spins are opposed in 1/3 of the Ir–Ir pairs at 3.43 Å and in 2/3 at 4.85 Å. The spins form alternating (100) layers, 3.4 Å apart. The moments within atomic spheres, whose radii are about 0.4 of each atom's shortest bond and so grow with it, are Ir ±0.28 μB. Ho's 4f moment is left out, since its 4f electrons are held in the core. r²SCAN searched the magnetic orders from five collinear starts, and its best with opposed spins was then relaxed in B3LYP, as were parallel spins. In B3LYP it lies 7.6 meV per Ir below them, give or take 40 on these k-meshes, which is too little to rank them. In r²SCAN itself, the best order with opposed spins lies 2.9 meV per Ir below parallel spins.", "This order strains the crystal by up to 1.5%, which is averaged out in the structure above.", "r²SCAN had relaxed the crystal to 19.42 Å³ per atom.", "Band gap (B3LYP): none, so it is a metal."]}, "run_times": {"this_calculation": ["Our DFT code, r²SCAN single point, 13 runs: from 3 s (2 atoms, 256 k-points, spin-polarised) to 18 s (4 atoms, 2,560 k-points, spin-polarised) on 4 vCPUs (AMD EPYC), summing to 81 s.", "Our DFT code, r²SCAN relaxation, 4 runs (spin-polarised): from 7 s (2 atoms, 2,916 k-points, 4 steps) to 14 s (4 atoms, 486 k-points, 9 steps) on 4 vCPUs (AMD EPYC), summing to 41 s.", "Our DFT code, r²SCAN relaxation (4 atoms, 2,744 k-points, spin-polarised, 5 steps): 16 s on 16 vCPUs (AMD EPYC).", "Our DFT code, B3LYP single point, 2 runs (spin-polarised): 3.0 min (2 atoms, 1,024 k-points) and 5.9 min (4 atoms, 512 k-points) on 16 vCPUs.", "Our DFT code, B3LYP relaxation, 2 runs (spin-polarised): 6.0 min (2 atoms, 1,024 k-points, 5 steps) and 14 min (4 atoms, 512 k-points, 6 steps) on 16 vCPUs (AMD EPYC).", "Together these used 8.0 vCPU-hours."]}}